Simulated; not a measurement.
{"formula": "Sr2Mn2OSe2F2", "space_group": "I4/mmm", "property": "magnetic ground state among collinear orders", "method": {"name": "r²SCAN", "program": "dft", "known_error": "On insulators without a U in our tests, it told rightly whether a magnet has a net moment or is an antiferromagnet in 124 of 135, missed measured ordered moments by 0.4 μB on average, and gave an order to 9 of 22 that really have none."}, "notes": ["The moments are spins alone, and a site's is that within a sphere whose radius is about 0.4 of its atom's shortest bond."], "caution": "Some of these results are doubtful; see the notes after them.", "values": {"magnetic_order": "antiferromagnetic", "kind_of_order_is_decided_in_this_method": true, "net_moment_μB_per_formula_unit": 0.0, "site_moments_μB": {"Mn": [3.94, -3.94]}, "list_of_orders": [{"order": "the ground state's order (spins opposed in all of the Mn–Mn pairs at 2.96 Å, none at 4.18 Å and none at 9.36 Å)", "energy_meV_per_magnetic_atom": -150}, {"order": "spins opposed in all of the Mn–Mn pairs at 2.96 Å, none at 4.18 Å and all at 9.36 Å", "energy_meV_per_magnetic_atom": -150}, {"order": "spins opposed in half of the Mn–Mn pairs at 2.96 Å, all at 4.18 Å and all at 9.36 Å", "energy_meV_per_magnetic_atom": -115}, {"order": "spins opposed in half of the Mn–Mn pairs at 2.96 Å, all at 4.18 Å and none at 9.36 Å", "energy_meV_per_magnetic_atom": -115}, {"order": "parallel spins", "energy_meV_per_magnetic_atom": 0}]}, "structure": {"cell": {"a": 4.128, "c": 18.979}, "sites": [["Sr", "4e", 0, 0, 0.1768], ["Mn", "4c", 0, 0.5, 0], ["O", "2a", 0, 0, 0], ["Se", "4e", 0, 0, 0.4002], ["F", "4d", 0, 0.5, 0.25]], "relaxed_in": "r²SCAN", "starting_structure": "a calculated one from the Materials Cloud three-dimensional crystals database, as copied in the data set Massive Atomic Diversity"}, "ground_state": {"method": "r²SCAN", "program": "dft", "energy_above_hull_meV_per_atom": 0}, "notes_on_the_results": {"notes": ["By their coarse meshes of k-points, the list's energies can be several meV off.", "Spins are opposed in all of the Mn–Mn pairs at 2.92 Å and in none at 4.13 Å. The spins form alternating (100) layers, 2.1 Å apart. The pairs that O bridges at over 140° are Mn–O–Mn at 4.13 Å (180°), all parallel.", "This is the lowest state found from nine collinear starts. The list's distances and energies, per Mn, are from rougher runs with fewer k-points, on the structure relaxed from parallel spins. With the two compared states relaxed and with the full k-points, this state lies 161 meV per Mn below parallel spins. The list leaves out further states, from −100 up.", "Without a U, the gap in r²SCAN of a compound with moments on an open d shell can be several times too narrow."]}}